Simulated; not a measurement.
{"formula": "K3Ag3CdBr8", "space_group": "R-3m", "property": "electric field gradients and quadrupole couplings", "method": {"name": "r²SCAN+rVV10", "program": "dft", "known_error": "In our tests on 74 crystals, 83 quadrupole couplings of various elements lay typically 10% from the measured ones, and within 25% four times in five, though small ones can be far off."}, "notes": ["The gradients are for atoms at rest. Vzz is the tensor's principal value of largest size. A coupling is the size of eQVzz/h, for the isotope's tabulated quadrupole moment Q (Stone, IAEA, INDC(NDS)-0833, 2021). A site's number counts its element's sites in the structure's order.", "The remaining notes are on the crystal's structure and ground state.", "r²SCAN+rVV10 puts Cu's and Ag's filled d levels too high, so such a compound's gap is typically 1 to 2 eV too narrow, and can close."], "structure": {"cell": {"a": 8.391, "c": 22.052}, "sites": [["K", "9d", 0.5, 0, 0.5], ["Ag", "9e", 0.5, 0, 0], ["Cd", "3a", 0, 0, 0], ["Br", "6c", 0, 0, 0.2622], ["Br", "18h", 0.162, 0.838, 0.0695]], "relaxed_in": "r²SCAN+rVV10", "starting_structure": "a calculated one from the Alexandria database"}, "values": {"sites": {"K": {"Vzz_1e21_V_per_m2": -1.34, "asymmetry": 0.23, "isotope": "39K", "quadrupole_coupling_size_MHz": 1.95, "highest_NQR_line_MHz": 0.986}, "Ag": {"Vzz_1e21_V_per_m2": 1.43, "asymmetry": 0.0}, "Cd": {"Vzz_1e21_V_per_m2": 1.44, "asymmetry": 0.0}, "Br1": {"Vzz_1e21_V_per_m2": -0.33, "asymmetry": 0.01, "Vzz_axis": "along c", "isotope": "79Br", "quadrupole_coupling_size_MHz": 2.5, "highest_NQR_line_MHz": 1.25}, "Br2": {"Vzz_1e21_V_per_m2": 7.14, "asymmetry": 0.12, "Vzz_axis": "at 14° to its shortest bond (to Cd)", "isotope": "79Br", "quadrupole_coupling_size_MHz": 53.3, "highest_NQR_line_MHz": 26.7}}}, "ground_state": {"method": "r²SCAN+rVV10", "program": "dft", "energy_above_hull_meV_per_atom": 38, "magnetic_order": "none"}, "notes_on_the_results": {"notes": ["By Löwdin's projections, Br1's p orbital along the axis of Vzz holds 1.89 electrons, and the two across it 1.89 each on average; Br2's p orbital along the axis of Vzz holds 1.86 electrons, and the two across it 1.90 each on average. These counts move charge from anions to cations, so they compare only between sites with like neighbours, and to about 0.03 electron. In our tests an imbalance of under 0.2 electron followed the gradient poorly.", "The remaining notes are on the crystal's structure and ground state.", "The crystal's relaxation began in space group C2/m with 15 atoms in the primitive cell, and ended within 0.03 Å of the higher symmetry of space group R-3m."]}, "run_times": {"this_property": ["r²SCAN+rVV10 single point with electric field gradients (15 atoms, 100 k-points): 21 s on 16 vCPUs (Intel Xeon).", "r²SCAN+rVV10 single point (15 atoms, 100 k-points): 21 s on 16 vCPUs (Intel Xeon).", "Together these used 11 vCPU-minutes."]}}